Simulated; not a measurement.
{"formula": "Sr3(SeO3)2Cl2", "space_group": "C2", "property": "electric field gradients and quadrupole couplings", "method": {"name": "r²SCAN", "program": "dft", "known_error": "In our tests on 74 crystals, 83 quadrupole couplings of various elements lay typically 10% from the measured ones, and within 25% four times in five, though small ones can be far off."}, "notes": ["The gradients are for atoms at rest. Vzz is the tensor's principal value of largest size. A coupling is the size of eQVzz/h, for the isotope's tabulated quadrupole moment Q (Stone, IAEA, INDC(NDS)-0833, 2021). A site's number counts its element's sites in the structure's order.", "The remaining notes are on the crystal's structure and ground state.", "The gap in r²SCAN is typically 20 to 30% too narrow, by our tests."], "values": {"sites": {"Sr1": {"Vzz_1e21_V_per_m2": 9.12, "asymmetry": 0.43, "isotope": "87Sr", "quadrupole_coupling_size_MHz": 67.3, "highest_NQR_line_MHz": 11.0}, "Sr2": {"Vzz_1e21_V_per_m2": -5.82, "asymmetry": 0.28, "isotope": "87Sr", "quadrupole_coupling_size_MHz": 42.9, "highest_NQR_line_MHz": 7.11}, "Se": {"Vzz_1e21_V_per_m2": -35.9, "asymmetry": 0.12}, "Cl": {"Vzz_1e21_V_per_m2": -2.38, "asymmetry": 0.71, "Vzz_axis": "towards a neighbouring O", "isotope": "35Cl", "quadrupole_coupling_size_MHz": 4.7, "highest_NQR_line_MHz": 2.54}, "O1": {"Vzz_1e21_V_per_m2": 13.8, "asymmetry": 0.26, "isotope": "17O", "quadrupole_coupling_size_MHz": 8.56, "highest_NQR_line_MHz": 2.53}, "O2": {"Vzz_1e21_V_per_m2": 13.2, "asymmetry": 0.12, "isotope": "17O", "quadrupole_coupling_size_MHz": 8.15, "highest_NQR_line_MHz": 2.44}, "O3": {"Vzz_1e21_V_per_m2": 13.5, "asymmetry": 0.07, "isotope": "17O", "quadrupole_coupling_size_MHz": 8.35, "highest_NQR_line_MHz": 2.5}}}, "structure": {"cell": {"a": 13.218, "b": 5.571, "c": 6.669, "beta": 96.27}, "sites": [["Sr", "2a", 0, 0, 0], ["Sr", "4c", 0.2133, 0.5418, 0.2142], ["Se", "4c", 0.0948, 0.5424, 0.7354], ["Cl", "4c", 0.1611, 0.0514, 0.3755], ["O", "4c", 0.0269, 0.5883, 0.2261], ["O", "4c", 0.1315, 0.2993, 0.8839], ["O", "4c", 0.1514, 0.7669, 0.8867]], "relaxed_in": "r²SCAN", "starting_structure": "a calculated one from the Materials Project"}, "ground_state": {"method": "r²SCAN", "program": "dft", "energy_above_hull_meV_per_atom": 0, "magnetic_order": "none"}, "notes_on_the_results": {"notes": ["By Löwdin's projections, Cl's p orbital along the axis of Vzz holds 1.87 electrons, and the two across it 1.82 each on average. These counts move charge from anions to cations, so they compare only between sites with like neighbours, and to about 0.03 electron. In our tests an imbalance of under 0.2 electron followed the gradient poorly."]}, "run_times": {"this_property": ["r²SCAN single point with electric field gradients (13 atoms, 162 k-points): 33 s on 4 vCPUs (Intel Xeon).", "r²SCAN single point (13 atoms, 162 k-points): 48 s on 4 vCPUs (Intel Xeon).", "Together these used 5.4 vCPU-minutes."]}}